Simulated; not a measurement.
{"material": "GaN with Ca on 16.7% of the cation sites and Ti on 16.7% of the cation sites, as a (0001) film at 0% biaxial strain", "series": ["GaN with 8 X on cation sites and 8 Ti on cation sites, in a cell of 48 formula units, as a film at 0% strain: the element X changes", "GaN with n Ca on cation sites and n Ti on cation sites, in a cell of 48 formula units, as a film at 0% strain: the number n changes", "GaN with 8 Ca on cation sites and 8 X on cation sites, in a cell of 48 formula units, as a film at 0% strain: the element X changes", "GaN with 8 Ca on cation sites and 8 Ti on cation sites, in a cell of 48 formula units, as a film: the strain changes"], "method": "Plane-wave PAW DFT in our DFT code, with static nuclei, in a neutral periodic cell of 48 formula units, Ga32Ca8Ti8N48. Structures were searched with the learned potential PET-MAD, which also proposed the steps, and relaxed on r²SCAN+rVV10's forces at the k-point (¼, ¼, ¼). Values in r²SCAN, PBEsol and LDA are each relaxed again in that functional, on its own lattice, and HSE06's are single points on the r²SCAN+rVV10 structures. Energies, gaps and charges are taken on four k-points that include Γ, after a search for lower electronic states, which also tries spin in the main method, and in the others if the gap is narrow. A gap is between the last filled and the first empty level there, a defect's included. The smooth cutoff is centred at 570 eV, or 510 eV in HSE06. The film is a bulk cell with no surfaces, whose plane is held at this strain from the same composition's stress-free wurtzite phase (positive is tensile). Its height is free. The cations are in one fixed quasi-random arrangement. Coordinations are Hoppe's effective ones, with their weighted bond lengths. The layered structure is the wurtzite's own cell, relaxed with each column's mean buckling held at zero, so it needn't be a minimum. Two cells' levels are lined up by the mean electrostatic potential at their N atoms. There is no vibrational, surface or interface energy.", "known_errors": ["The checks against measurements give mean differences, for r²SCAN+rVV10 unless another method is named. Our marks were set beforehand. A value's is in brackets, and changes between compositions or stresses have to be within 50% of their size, with 80% going the right way.", "The lattice constant a, against AlScN and GaScN films: 0.8% off on 13 values (mark 1%); the changes are 31% off; 9 of 9 go the right way. This met our marks.", "The ratio c/a, against AlScN, AlBN, GaScN and ZnMgO films: 0.9% off on 20 values (mark 1.5%); the changes are 33% off; 12 of 12 go the right way. This met our marks.", "The HSE06 gap, against AlScN, AlBN, AlYN and ZnMgO films: 12% off on 13 values (mark 10%); the changes are 39% off; 7 of 8 go the right way. This missed our marks.", "The dopant's share past which rock salt is lower than wurtzite, against where it first appears in films: 33% off on 4 values (mark 25%). This missed our marks. It's 49% against 35 to 40% in AlScN, 37% against 58% in ZnMgO, and 19% against 30% in AlCrN.", "Other dopants weren't checked, nor the effects of vacancies or strain.", "VASP's r²SCAN+rVV10 differs by 1% on 7 energies (of 339 meV per formula unit on average).", "In undoped crystals, on 33 energies (of 350 meV per formula unit on average), the differences from the RPA are 3% for r²SCAN+rVV10, 5% for r²SCAN, 9% for PBEsol, 6% for LDA and 4% for HSE06.", "A doped cell's stress-free phases are searched twice, the second time harder. So a lower form may remain.", "Another quasi-random arrangement of the dopants changed 36 energies between phases by 5% on average, and 27 meV per formula unit at most."], "energy_over_the_wurtzite_phase_meV_per_formula_unit": {"layered hexagonal (held flat)": {"r²SCAN+rVV10": 380.0, "r²SCAN": 382.6, "PBEsol": 354.6, "LDA": 363.7, "HSE06": 394.0, "methods_agree_on_the_sign": "yes"}}, "lowest_of_these": {"r²SCAN+rVV10": "wurtzite", "r²SCAN": "wurtzite", "PBEsol": "wurtzite", "LDA": "wurtzite", "HSE06": "wurtzite"}, "changes": {"from": "GaN with Ca on 16.7% of the cation sites and Ti on 16.7% of the cation sites, stress-free", "the layered hexagonal (held flat) phase's energy over the wurtzite phase's, in meV per formula unit": {"r²SCAN+rVV10": 109.8, "r²SCAN": 101.2, "PBEsol": 108.5, "LDA": 117.6, "HSE06": 109.4, "methods_agree_on_the_sign": "yes"}, "the wurtzite phase's gap, in eV": {"r²SCAN+rVV10": 0.0, "r²SCAN": 0.01, "PBEsol": 0.0, "LDA": 0.01, "HSE06": 0.0, "methods_agree_on_the_sign": "too close to tell"}, "the wurtzite phase's last filled and first empty levels, in eV": {"HSE06": [0.0, 0.0]}}, "phases": {"wurtzite": {"search": "PET-MAD relaxed 17 starts, of which 17 kept this phase, and r²SCAN+rVV10 refined 1.", "r²SCAN+rVV10": {"a_A": 3.3, "c_A": 5.244, "c_over_a": 1.589, "mean_u": 0.3836, "least_and_most_buckling_of_a_column_A": [0.26, 0.74], "volume_per_cation_site_A3": 24.72, "by_element": {"Ga": {"coordination": 3.9, "bond_A": 1.955, "bader_charge_e": 1.64}, "Ca": {"coordination": 4.0, "bond_A": 2.279, "bader_charge_e": 1.45}, "Ti": {"coordination": 3.9, "bond_A": 1.926, "bader_charge_e": 2.02}, "N": {"coordination": 3.5, "bond_A": 1.962, "bader_charge_e": -1.67}}, "mean_stress_in_the_plane_GPa": 0.0}, "r²SCAN": {"a_A": 3.307, "c_A": 5.259}, "PBEsol": {"a_A": 3.3, "c_A": 5.246}, "LDA": {"a_A": 3.27, "c_A": 5.194}, "gap_eV": {"r²SCAN+rVV10": 1.74, "r²SCAN": 1.75, "PBEsol": 1.47, "LDA": 1.44, "HSE06": 2.61}}, "layered hexagonal (held flat)": {"r²SCAN+rVV10": {"a_A": 3.3, "c_A": 4.892, "c_over_a": 1.483, "mean_u": 0.5, "least_and_most_buckling_of_a_column_A": [0.0, 0.0], "volume_per_cation_site_A3": 23.06, "by_element": {"Ga": {"coordination": 3.2, "bond_A": 1.877, "bader_charge_e": 1.66}, "Ca": {"coordination": 4.3, "bond_A": 2.22, "bader_charge_e": 1.41}, "Ti": {"coordination": 3.7, "bond_A": 1.909, "bader_charge_e": 2.04}, "N": {"coordination": 3.0, "bond_A": 1.901, "bader_charge_e": -1.68}}, "mean_stress_in_the_plane_GPa": -18.1}, "r²SCAN": {"a_A": 3.307, "c_A": 4.955}, "PBEsol": {"a_A": 3.3, "c_A": 4.89}, "LDA": {"a_A": 3.27, "c_A": 4.82}, "gap_eV": {"r²SCAN+rVV10": 1.46, "r²SCAN": 1.5, "PBEsol": 1.18, "LDA": 1.16, "HSE06": 2.29}, "last_filled_and_first_empty_levels'_shifts_from_the_wurtzite_phase_eV": {"HSE06": [0.19, -0.13]}}}, "r²SCAN+rVV10_structure_of_the_wurtzite_phase": {"cell_A": [[9.899, 0.0, 0.0], [0.0, 11.43, 0.0], [0.0, 0.0, 10.488]], "fractional_positions": {"Ga": "0.9968 0.0029 0.9988; 0.1707 0.2447 0.0022; 0.0029 0.1579 0.2497; 0.9953 0.0031 0.5027; 0.1629 0.2572 0.5036; 0.9991 0.1708 0.7491; 0.1615 0.4190 0.7447; 0.9851 0.6685 0.2579; 0.1591 0.9187 0.2529; 0.9970 0.4984 0.5076; 0.9934 0.6657 0.7413; 0.1562 0.9134 0.7484; 0.3318 0.1625 0.2580; 0.5058 0.4123 0.2602; 0.5063 0.2521 0.4997; 0.3327 0.5002 0.0150; 0.5047 0.7376 0.0009; 0.5099 0.9198 0.2593; 0.5150 0.7511 0.4985; 0.5098 0.9040 0.7481; 0.8389 0.2504 0.9954; 0.6695 0.1628 0.2562; 0.6710 0.0005 0.5052; 0.8363 0.2454 0.5007; 0.6713 0.1720 0.7433; 0.8365 0.4144 0.7446; 0.6647 0.4937 0.0019; 0.8296 0.9208 0.2598; 0.6757 0.4989 0.5002; 0.8316 0.7552 0.5078; 0.6734 0.6637 0.7450; 0.8389 0.9262 0.7478", "Ca": "0.1649 0.4083 0.2419; 0.3319 0.9913 0.9942; 0.3332 0.9951 0.4893; 0.3345 0.1612 0.7382; 0.5059 0.4239 0.7510; 0.3314 0.6913 0.7587; 0.6618 0.0109 0.9880; 0.8253 0.7550 0.9843", "Ti": "0.9976 0.4975 0.9935; 0.1560 0.7434 0.0119; 0.1535 0.7483 0.4916; 0.5025 0.2586 0.0098; 0.3377 0.6706 0.2421; 0.3285 0.5028 0.4984; 0.8322 0.4127 0.2470; 0.6699 0.6651 0.2538", "N": "0.9947 0.9953 0.1891; 0.1664 0.2205 0.1831; 0.0012 0.1667 0.4370; 0.1635 0.4264 0.4546; 0.0041 0.0084 0.6866; 0.1445 0.2633 0.6861; 0.0053 0.1700 0.9384; 0.1667 0.4174 0.9548; 0.9727 0.5110 0.1777; 0.1551 0.7452 0.2011; 0.9885 0.6606 0.4429; 0.1341 0.9009 0.4343; 0.9975 0.5017 0.6940; 0.1349 0.7579 0.6671; 0.0186 0.6493 0.9295; 0.1407 0.8913 0.9394; 0.3347 0.9918 0.2243; 0.5036 0.2486 0.2012; 0.3313 0.1940 0.4405; 0.5064 0.4235 0.4461; 0.3319 0.9640 0.7096; 0.5219 0.2459 0.6751; 0.3459 0.1898 0.9546; 0.4931 0.4197 0.9735; 0.3563 0.5121 0.2054; 0.5086 0.7485 0.1972; 0.3332 0.6727 0.4327; 0.5287 0.9050 0.4383; 0.3110 0.5044 0.6721; 0.5282 0.7479 0.6750; 0.3231 0.6665 0.9863; 0.5073 0.8827 0.9288; 0.6698 0.0023 0.2052; 0.8374 0.2507 0.1880; 0.6728 0.1671 0.4399; 0.8395 0.4124 0.4314; 0.6704 0.0033 0.6932; 0.8379 0.2516 0.6870; 0.6666 0.2037 0.9301; 0.8350 0.4181 0.9381; 0.6709 0.4966 0.1958; 0.8238 0.7524 0.2095; 0.6762 0.6624 0.4350; 0.8353 0.9182 0.4477; 0.6978 0.5096 0.6774; 0.8351 0.7555 0.6968; 0.6439 0.6421 0.9294; 0.8494 0.9356 0.9243"}}, "run_times": ["one phase's search with PET-MAD, and its r²SCAN+rVV10 relaxations in our DFT code, 2 runs (96 atoms): 151 to 298 s each on 8 vCPUs (AMD EPYC).", "one phase's r²SCAN+rVV10 relaxations in our DFT code as a clamped film, with starts and steps from PET-MAD (96 atoms): 141 s on 8 vCPUs (AMD EPYC).", "one route's r²SCAN+rVV10 relaxations and elastic bands in our DFT code, with starts and steps from PET-MAD (96 atoms): 1,363 s on 8 vCPUs (AMD EPYC 9755).", "r²SCAN+rVV10 single points in our DFT code, with a search for lower electronic states and Bader charges (96 atoms): 719 s on 8 vCPUs (AMD EPYC 9755).", "the phases, bands and saddle relaxed again in r²SCAN, in our DFT code, with steps from PET-MAD (96 atoms): 895 s on 8 vCPUs (AMD EPYC 9755).", "r²SCAN single points in our DFT code, with a search for lower electronic states (96 atoms): 405 s on 8 vCPUs (AMD EPYC 9755).", "the phases, bands and saddle relaxed again in PBEsol, in our DFT code, with steps from PET-MAD (96 atoms): 542 s on 8 vCPUs (AMD EPYC 9755).", "PBEsol single points in our DFT code, with a search for lower electronic states (96 atoms): 83 s on 8 vCPUs (AMD EPYC 9755).", "the phases, bands and saddle relaxed again in LDA, in our DFT code, with steps from PET-MAD (96 atoms): 739 s on 8 vCPUs (AMD EPYC 9755).", "LDA single points in our DFT code, with a search for lower electronic states (96 atoms): 90 s on 8 vCPUs (AMD EPYC 9755).", "HSE06 single points in our DFT code, with a search for lower electronic states (96 atoms): 33 s on one H100."]}